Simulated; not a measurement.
{"formula": "MgHg3S4", "space_group": "P-43m", "property": "band gap under pressure", "method": {"name": "r²SCAN+rVV10, from cells of slightly less and more volume with the shape and atoms relaxed, at 0 K", "program": "dft", "known_error": "In our tests of r²SCAN on nine mostly stiff crystals without moments, the gap's dE/d ln V was on average 1.0 eV from the measured one and its dE/dP 7 meV per GPa, though a soft crystal's error per GPa can be many times that."}, "notes": ["The slopes leave out spin–orbit coupling, which can change them.", "The remaining notes are on the crystal's structure and ground state.", "Without spin–orbit coupling, a narrow gap in r²SCAN+rVV10 of a compound of Sb, Te, Hg or Tl can be too wide as well as too narrow."], "structure": {"cell": {"a": 5.83}, "sites": [["Mg", "1a", 0, 0, 0], ["Hg", "3c", 0, 0.5, 0.5], ["S", "4e", 0.2422, 0.2422, 0.2422]], "relaxed_in": "r²SCAN+rVV10", "starting_structure": "a calculated one from the Alexandria database"}, "values": {"gap_slope_with_pressure_meV_per_GPa": 37.1, "gap_slope_with_log_volume_eV": -2.28, "least_direct_gap_slope_with_log_volume_eV": -2.28, "hydrostatic_bulk_modulus_GPa": 61.5}, "ground_state": {"method": "r²SCAN+rVV10", "program": "dft", "energy_above_hull_meV_per_atom": 54, "band_gap_eV": 0.76, "band_gap_with_spin_orbit_eV": 0.73, "magnetic_order": "none"}, "notes_on_the_results": {"notes": ["With 2% less and more volume (steps of 0.02 in ln V), and the shape and atoms relaxed, the pressure changes by +1.29 and −1.17 GPa, which is a bulk modulus of 61.5 GPa.", "The r²SCAN+rVV10 gap changes by +46 meV when squeezed and by −46 meV when stretched, so dE/d ln V is −2.28 eV and dE/dP is 37.1 meV per GPa.", "The gap stays direct, so the least direct gap has nearly the same slope."]}, "run_times": {"this_property": ["r²SCAN+rVV10 relaxation in a fixed cell, 3 runs (8 atoms, 256 k-points): from 9 s (1 step) to 13 s (2 steps) on 4 vCPUs (AMD EPYC), summing to 34 s.", "r²SCAN+rVV10 single point with band energies, 3 runs (8 atoms, 108 k-points, bands at 26 k-points): 7 to 10 s each on 4 vCPUs (AMD EPYC), summing to 26 s.", "Together these used 4.0 vCPU-minutes."]}}